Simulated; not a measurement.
{"formula": "BaSb2Cl12", "space_group": "P1", "property": "Mössbauer parameters", "of": {"nucleus": "121Sb"}, "method": {"name": "r²SCAN+rVV10", "program": "dft", "known_error": "In our tests its isomer shifts missed 16 measured ones by 0.5 mm/s on average, and its quadrupole couplings missed 83 measured ones of various elements, three of them Sb's, by 10% in the median."}, "notes": ["The parameters are for atoms at rest. Velocities are for the γ ray of 37.13 keV. The coupling is eQVzz, for the ground level's tabulated quadrupole moment Q of −543 mb (Stone, IAEA, INDC(NDS)-0833, 2021). A site's number counts its element's sites in the structure's order.", "The isomer shift is against InSb, from the density at the nucleus by a straight line that is fitted to the measured shifts of 16 sites. In our tests that line put InSb itself at +0.47 mm/s, and not at zero. How well it ranks similar crystals hasn't been tested.", "Spin–orbit coupling is left out, which can move the gradients at and beside Sb. In our tests it moved some heavy elements' by next to nothing, and Bi's in Bi₂Se₃ by over half.", "The remaining notes are on the crystal's structure and ground state.", "The gap of a halide in r²SCAN+rVV10 is typically 25 to 35% too narrow, by our tests."], "caution": "The crystal's structure or ground state is in some doubt; see the notes after the results.", "values": {"sites": {"Sb1": {"isomer_shift_mm_per_s": 4.64, "quadrupole_coupling_mm_per_s": -1.15, "Vzz_1e21_V_per_m2": 2.62, "asymmetry": 0.44, "Vzz_axis": "at 59° to its shortest bond (to Cl)"}, "Sb2": {"isomer_shift_mm_per_s": 4.36, "quadrupole_coupling_mm_per_s": 1.95, "Vzz_1e21_V_per_m2": -4.44, "asymmetry": 0.5, "Vzz_axis": "at 18° to its shortest bond (to Cl)"}}, "mean_isomer_shift_mm_per_s": 4.5}, "structure": {"cell": {"a": 6.121, "b": 6.614, "c": 11.86, "alpha": 88.56, "beta": 78.31, "gamma": 64.07}, "sites": [["Ba", "1a", 0, 0, 0], ["Sb", "1a", 0.0271, 0.3914, 0.6922], ["Sb", "1a", 0.7293, 0.6287, 0.2298], ["Cl", "1a", -0.0246, 0.101, 0.6104], ["Cl", "1a", 0.0567, 0.4671, 0.0559], ["Cl", "1a", 0.0774, 0.6838, 0.7907], ["Cl", "1a", 0.3225, 0.1216, 0.8001], ["Cl", "1a", 0.3991, 0.8176, 0.3829], ["Cl", "1a", 0.3638, 0.3505, 0.5449], ["Cl", "1a", 0.509, 0.9149, 0.095], ["Cl", "1a", 0.5431, 0.4066, 0.1731], ["Cl", "1a", 0.7017, 0.4182, 0.8614], ["Cl", "1a", 0.7296, 0.6725, 0.6086], ["Cl", "1a", 0.9167, 0.8673, 0.2607], ["Cl", "1a", 0.9682, 0.3446, 0.334]], "relaxed_in": "r²SCAN+rVV10", "starting_structure": "a calculated one from the Open Quantum Materials Database"}, "ground_state": {"method": "r²SCAN+rVV10", "program": "dft", "energy_above_hull_meV_per_atom": 3, "magnetic_order": "none"}, "notes_on_the_results": {"notes": ["By Löwdin's projections, Sb1's valence shell holds 1.27 s and 2.15 p electrons, of which the p orbital along the axis of Vzz holds 0.72 electrons, and the two across it 0.72 each on average; Sb2's valence shell holds 1.28 s and 2.17 p electrons, of which the p orbital along the axis of Vzz holds 0.73 electrons, and the two across it 0.72 each on average. These counts move charge from anions to cations, so they compare only between sites with like neighbours, and to about 0.03 electron. In our tests an imbalance of under 0.2 electron followed the gradient poorly. In a few test crystals an s electron was worth about −19 mm/s of shift, and a p electron +1.", "The remaining notes are on the crystal's structure and ground state.", "The crystal's relaxation moved far from the starting structure."]}, "run_times": {"this_property": ["r²SCAN+rVV10 single point with electric field gradients (15 atoms, 108 k-points): 19 s on 16 vCPUs (Intel Xeon).", "r²SCAN+rVV10 single point (15 atoms, 108 k-points): 26 s on 16 vCPUs (Intel Xeon).", "Together these used 12 vCPU-minutes."]}}